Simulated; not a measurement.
{"formula": "SrHf(BO3)2", "space_group": "R-3", "property": "surface energy and band edges", "of": {"face": "(0 1 -1 2)", "termination": "O, with B at 1.16 Å, O at 1.37 Å, O at 2.07 Å and SrHf at 3.01 Å beneath it as cut"}, "method": {"name": "r²SCAN on a slab, with HSE06 for the band edges that are marked so", "program": "dft", "known_error": "In our tests on ten faces, ionisation energies were on average 0.4 eV off in HSE06 and 0.8 in r²SCAN, and up to 1.1 and 1.7 too low (MgO), and seven faces' affinities 0.3 and 0.4 eV off on average, and up to 0.9 and 1.2; the surface energy is untested."}, "notes": ["The band edges are the crystal's own, and leave out the face's states in the gap.", "The cut isn't flat, but goes round some atoms.", "The cut breaks 12.7 Sr–O (2.57 Å) and 6.4 Hf–O (2.08 Å) bonds per nm², for the two new faces together.", "The slab is bare and stoichiometric. A learned potential (PET-OMat) chose its cut and starting positions, from which r²SCAN relaxed it, with its middle held. A reconstruction may have been missed.", "The values leave out spin–orbit coupling.", "The remaining notes are on the crystal's structure and ground state.", "The gap in r²SCAN is typically 20 to 30% too narrow, by our tests."], "caution": "Some of these results are doubtful; see the notes after them.", "structure": {"cell": {"a": 5.033, "c": 16.597}, "sites": [["Sr", "3a", 0, 0, 0], ["Hf", "3b", 0, 0, 0.5], ["B", "6c", 0, 0, 0.2395], ["O", "18f", 0.0361, 0.4272, 0.9075]], "relaxed_in": "r²SCAN", "starting_structure": "a calculated one, made by putting other elements into a structure from the Materials Project or the Crystallography Open Database and relaxing it with the learned potential PET-OMat", "slab": {"atoms": 50, "thickness_A": 19.3, "surface_cell": {"a": 5.03, "b": 6.25, "gamma": 90.0}}}, "values": {"surface_energy_J_per_m2": 0.77, "ionisation_energy_eV": 7.66, "electron_affinity_eV": 1.8, "ionisation_energy_hse06_eV": 8.53, "electron_affinity_hse06_eV": 1.44, "gap_at_face_eV": 5.41, "empty_surface_states_below_conduction_bottom_eV": 0.46, "tensile_surface_stress_averaged_over_directions_N_per_m": 0.5, "outer_atoms_move_out_from_slab_middle_A": {"O": -1.87}}, "ground_state": {"method": "r²SCAN", "program": "dft", "energy_above_hull_meV_per_atom": 0, "magnetic_order": "none"}, "notes_on_the_results": {"notes": ["Relaxing moves O atoms by up to 2.2 Å, so the values are of a face that has rearranged, and may no longer end as it was cut."]}, "run_times": {"this_property": ["The learned potential PET-OMat, first guess at the structure, which DFT may not use (10 atoms): 8 s on 4 vCPUs (Intel Xeon).", "The learned potential PET-OMat, screening and relaxations of candidate slabs, 3 runs (at most 128 atoms): from 1.9 min (1 face) to 8.7 min (13 faces) on 16 vCPUs, summing to 13 min.", "r²SCAN relaxation in a fixed cell (30 atoms, 12 k-points, cell with vacuum, 6 steps): 35 s on 4 vCPUs (Intel Xeon 6975P-C).", "r²SCAN relaxation in a fixed cell, 5 runs (cell with vacuum): from 23 s (50 atoms, 12 k-points, 9 steps) to 45 s (80 atoms, 8 k-points, 5 steps) on 16 vCPUs (AMD EPYC), summing to 2.9 min.", "r²SCAN single point, 6 runs: from 6 s (10 atoms, 96 k-points) to 44 s (30 atoms, 16 k-points, cell with vacuum) on 4 vCPUs, summing to 2.1 min.", "r²SCAN single point, 6 runs (cell with vacuum): from 10 s (40 atoms, 12 k-points) to 38 s (80 atoms, 12 k-points) on 16 vCPUs (AMD EPYC), summing to 2.1 min.", "r²SCAN single point with band energies, 3 runs (bands at 29 k-points, cell with vacuum): from 32 s (50 atoms, 16 k-points) to 74 s (80 atoms, 12 k-points) on 16 vCPUs (AMD EPYC), summing to 2.7 min.", "r²SCAN single point with band energies, 2 runs (10 atoms, bands at 1 k-point): 4 s (50 k-points) and 5 s (4×4×4 k-mesh) on 4 vCPUs (AMD EPYC).", "HSE06 single point with band energies (10 atoms, 50 k-points, bands at 1 k-point): 9 s on 16 vCPUs (AMD EPYC).", "HSE06 single point, 3 runs (6 k-points, cell with vacuum): from 34 s (30 atoms) to 74 s (60 atoms) on 16 vCPUs (AMD EPYC), summing to 2.7 min.", "Together these used 6.4 vCPU-hours.", "These runs were for 3 cuts of its faces together."]}}